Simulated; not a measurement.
{"formula": "Fr2PuBr6", "space_group": "P-3m1", "property": "magnetic ground state among collinear orders", "method": {"name": "r²SCAN+rVV10", "program": "dft", "known_error": "On compounds of Ce, Yb and the actinides in our tests, it told rightly whether a magnet has a net moment or is an antiferromagnet in 29 of 41, and gave moments to 30 of 43 that have no magnetic order."}, "notes": ["The moments are spins alone, and a site's is that within a sphere whose radius is about 0.4 of its atom's shortest bond.", "The values with spin–orbit coupling rest on a further run, with no atom moved and the spins started along c. All the others leave it out. A small change in an actinide's spin doesn't show that the coupling matters little.", "Nearly all the compounds of Fr from which the hull is built are copies of like elements' compounds, so a missing competing phase is likelier than usual.", "A partly filled 5f shell has several states in r²SCAN, and a calculation can end in one that is up to 0.1 eV per atom above the lowest, with another gap and another ranking of the magnetic orders.", "The moments on plutonium are the spins alone, without the orbital moment, which opposes the spin and is usually as large or larger. The real moments on plutonium, and their order, may be quite different, or they may vanish. With five 5f electrons plutonium's real moment is about 1 μB at most, and with six it is zero, so a larger spin here doesn't mean a larger real moment.", "r²SCAN puts the filled 5f levels of plutonium too high and the empty ones too low, so the real gap may be much wider than r²SCAN's, as it was by 1.5 to 2 eV in our tests of three dioxides."], "caution": "Some of these results are doubtful; see the notes after them.", "values": {"magnetic_order": "antiferromagnetic", "kind_of_order_is_decided_in_this_method": true, "net_moment_μB_per_formula_unit": 0.0, "site_moments_μB": {"Pu": [4.01, -4.01], "Br": [0.03, -0.03]}, "with_spin_orbit": {"sizes_of_spin_moments_μB": {"Pu": 3.81}}, "without_it_on_the_same_k_points": {"sizes_of_spin_moments_μB": {"Pu": 4.01}}, "list_of_orders": [{"order": "the ground state's order (spins opposed in none of the Pu–Pu pairs at 6.41 Å and 2/3 at 7.76 Å)", "energy_meV_per_magnetic_atom": -0.9}, {"order": "spins opposed in all of the Pu–Pu pairs at 6.41 Å and 2/3 at 7.76 Å", "energy_meV_per_magnetic_atom": -0.1}, {"order": "parallel spins", "energy_meV_per_magnetic_atom": 0}, {"order": "spins opposed in all of the Pu–Pu pairs at 6.41 Å and none at 7.76 Å", "energy_meV_per_magnetic_atom": 0.2}]}, "structure": {"cell": {"a": 7.758, "c": 6.415}, "sites": [["Fr", "2d", "1/3", "2/3", 0.2568], ["Pu", "1a", 0, 0, 0], ["Br", "6i", 0.1678, 0.8322, 0.7537]], "relaxed_in": "r²SCAN+rVV10", "starting_structure": "a guess, made by putting other elements into another crystal's structure, with its cell estimated from like compounds, by learned potentials and a fit to DFT's volumes"}, "ground_state": {"method": "r²SCAN+rVV10", "program": "dft", "energy_above_hull_meV_per_atom": 6}, "notes_on_the_results": {"notes": ["By their coarse meshes of k-points, the list's energies can be several meV off.", "The crystal lies 6 meV per atom above another structure of this formula, one built by analogy with a form of Cs₂UBr₆, in space group Fm-3m.", "Spins are parallel out to 6.41 Å, and opposed in 2/3 of the Pu–Pu pairs at 7.76 Å and in 2/3 at 10.07 Å. The spins form alternating (100) layers, 6.7 Å apart. With its spins parallel, the net moment is 4.00 μB per formula unit, which counts the spin outside the spheres too.", "This is the lowest state found from four collinear starts. The list's distances and energies, per Pu, are from rougher runs with fewer k-points, on the structure relaxed from parallel spins. With the full k-points, and relaxed only where that promised a gain, this state lies 1.1 meV per Pu below parallel spins. Relaxing this order promised next to no gain, so its structure is the one to which the parallel start relaxed."]}}